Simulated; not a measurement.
{"formula": "Cu2GaCl6", "space_group": "C2/m", "property": "orbital make-up of the electronic states", "method": {"name": "r²SCAN+U+rVV10 (U = 3 eV on Cu), with Löwdin's projections of the states", "program": "our DFT code", "known_error": "In our tests on eleven compounds of Cr to Ni, VASP's U, which acts on other orbitals than our DFT code's, gave the d states 1 to 9 points more of the valence edge, in one made the lowest empty state another band's, and moved the d states' centre up by up to 0.4 eV and the anion's p down by up to 0.6 in the five where those were compared, while another choice of orbitals often changes a share by 10 to 60% of itself."}, "notes": ["Our DFT code projects the states on free atoms' orbitals, made orthogonal by Löwdin's method, and our own script averages over energy, so counts and shares are approximate.", "A shell's centre is the mean energy of the middle 80% of its filled states, over all its element's atoms, and its marks are the means around their 10% and 90% points. Its count includes its share of the bonds, so a formally empty shell has one too.", "Energies are from the valence-band top, and states are counted down to −12 eV, or −17 for Ga 4s, Ga 4p and Cl 3p. A shell may have gaps between its marks, so its centre is a mean and needn't be a level. Weight in a distant band can pull a mark far out, and the centre too.", "The U lowers the filled states of the shell that it acts on and raises the empty ones, so these figures depend on its size.", "The shares of the highest filled and the lowest empty state are means over any states that are degenerate with them. Those within 0.3 eV can differ, since a flatter band nearby can outweigh that state.", "The rest of the states lies in shells that aren't named, such as most elements' outer s, or in no orbital, as between the atoms. Most metals' empty p shells aren't projected on, so their neighbours' counts and shares take in part of that weight.", "The remaining notes are on the crystal's structure and ground state.", "In our tests on five chlorides and bromides, the gap in r²SCAN with a U was up to 1.5 eV too narrow.", "r²SCAN+U+rVV10 can choose the wrong magnetic order, or give one to a crystal that really has none."], "caution": "The crystal's structure or ground state is in some doubt; see the notes after the results.", "values": {"filled_shells": {"Cu 3d": {"electrons_per_atom": 9.6, "centre_eV": -2.46, "lower_mark_eV": -4.3, "upper_mark_eV": -0.6}, "Ga 4s": {"electrons_per_atom": 0.9, "centre_eV": -8.83, "lower_mark_eV": -15.8, "upper_mark_eV": -5.5}, "Ga 4p": {"electrons_per_atom": 1.5, "centre_eV": null, "lower_mark_eV": null, "upper_mark_eV": -2.7}, "Cl 3p": {"electrons_per_atom": 5.4, "centre_eV": -2.71, "lower_mark_eV": -4.8, "upper_mark_eV": -0.8}}, "shares_within_0.3_eV_of_the_valence_band_top_percent": {"Cu 3d": 57, "Cl 3p": 38, "the rest": 4}, "shares_within_0.3_eV_of_the_conduction_band_bottom_percent": {"Cu 3d": 58, "Cl 3p": 38, "the rest": 3}, "shares_of_the_highest_filled_state_percent": {"Cu 3d": 57, "Cl 3p": 38, "the rest": 4}, "shares_of_the_lowest_empty_state_percent": {"Cu 3d": 61, "Cl 3p": 34, "the rest": 4}}, "structure": {"cell": {"a": 13.298, "b": 12.046, "c": 5.91, "beta": 114.14}, "sites": [["Cu", "4i", 0.1967, 0, 0.0861], ["Cu", "4i", 0.3023, 0, 0.7692], ["Ga", "4g", 0, 0.2464, 0], ["Cl", "4i", 0.1544, 0, 0.4167], ["Cl", "4i", 0.3747, 0, 0.1724], ["Cl", "8j", 0.098, 0.1536, 0.8426], ["Cl", "8j", 0.1161, 0.3382, 0.322]], "relaxed_in": "r²SCAN+U+rVV10 (U = 3 eV on Cu)", "starting_structure": "a calculated one from the Alexandria database"}, "ground_state": {"method": "r²SCAN+U+rVV10", "program": "our DFT code", "energy_above_hull_meV_per_atom": 46, "magnetic_order": "antiferromagnetic", "kind_of_order_is_decided_in_this_method": false}, "notes_on_the_results": {"notes": ["Part of Ga 4p lies far down, among the s bands, which pull its lower mark down to −15.8 eV, and can pull its centre too, which comes out at −8.14 eV, so neither is given as a value.", "The remaining notes are on the crystal's structure and ground state.", "The crystal's relaxation began in space group C2/c with 18 atoms in the primitive cell, and didn't keep that symmetry.", "The magnetic order is undecided, since the lowest states are too close to rank with confidence.", "The gap depends on the order: in r²SCAN+U+rVV10 and on the same k-points, another state, with a net moment of 1.0 μB per formula unit, has a gap that is 0.06 eV narrower.", "The electrons with a U may settle in several states, and this is the lowest that a search found in this cell."]}, "run_times": {"this_property": ["Our DFT code, r²SCAN+U+rVV10 single point with density of states (72 atoms, 3×3×3 k-mesh, 144-point k-mesh for the density of states, spin-polarised): 58 min on 32 vCPUs (Intel Xeon)."]}}